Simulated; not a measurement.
{"formula": "Cd3O2S", "space_group": "Cc", "property": "point defect", "of": {"defect": "Gd on Cd's site", "site": ["Cd", "4a", 0.0561, 0.2263, 0.5059]}, "method": {"name": "HSE06 supercell at one k-point, with the atoms held where r²SCAN left them after a search in PBEsol, and corrected for its size, with the 4f electrons of Gd held in the core, as many as Gd³⁺ has", "program": "VASP 6.6.1, with our DFT code for the band gap and the permittivities, and pydefect 0.10.1 for the correction", "known_error": "This sort of defect wasn't checked systematically, but donors' levels deeper than 0.1 eV were 0.3 eV from measured ones on average, and anion vacancies' 0.5 eV; any level at which the 4f shell of Gd gains or loses an electron is missing, and so is any charge that needs one."}, "notes": ["Charges from +1 to −1 were calculated, in a supercell of 48 atoms whose images lie 9.9 Å apart. There, at one mean-value k-point, away from Γ, VASP relaxed twelve defect structures with PBEsol, and then, with r²SCAN, the best at each charge that the defect held. A relaxation stops, often at its first step in the second functional, once it is predicted to gain under 4 meV more in the first or 8 meV in the second, and that gain is counted. One that runs out of steps may have up to 50 meV left. The size correction (after Kumagai and Oba) uses a static permittivity of 10.9 to 11.1 by axis, from our DFT code's perturbation theory with r²SCAN. That functional gives this crystal a direct gap of only 0.42 eV, so the permittivity is a rough one, from a coarse k-mesh that avoids the points of high symmetry. Of three sites it is on the one that is lowest at a charge of +1, by 0.08 and 0.74 eV in PBEsol. Its other charges were started only there, and on another site its levels may differ.", "Only the nearest neighbours are listed, so longer bonds may be left out.", "A shallow level's depth isn't the hybrid's own, since the model takes its mass and permittivity from the study in r²SCAN.", "The remaining notes are on the crystal's structure and ground state.", "The gap of an oxide of Zn, Cd, In or tetravalent Sn in r²SCAN is often half the real one."], "caution": "Some of these results are doubtful; see the notes after them.", "values": {"host_band_gap_eV": 1.14, "stable_charges": [1, 0], "further_charges_may_be_stable": true, "transition_levels": [{"charges": "+1/0", "above_valence_band_eV": 1.13, "below_conduction_band_eV": 0.01, "kind": "shallow donor"}]}, "structure": {"cell": {"a": 6.493, "b": 11.371, "c": 6.449, "beta": 108.76}, "sites": [["Cd", "4a", 0, 0.0804, 0], ["Cd", "4a", 0.0561, 0.2263, 0.5059], ["Cd", "4a", 0.0568, 0.3956, 0.0427], ["O", "4a", 0.4116, 0.2587, 0.6427], ["O", "4a", 0.4101, 0.4185, 0.1387], ["S", "4a", 0.4112, 0.0903, 0.1324]], "relaxed_in": "r²SCAN", "starting_structure": "a calculated one from the Alexandria database"}, "ground_state": {"method": "r²SCAN", "program": "our DFT code", "energy_above_hull_meV_per_atom": 88, "magnetic_order": "none"}, "notes_on_the_results": {"notes": ["VASP then ran HSE06 on two of the defect's structures and on the perfect cell, with the atoms held. Those are the states that were stable in r²SCAN or might become so, and the hybrid hasn't tested any other charge. The valence-band top is the perfect cell's highest level, moved by r²SCAN's step from its k-point to the true top, and the gap of 1.1 eV is HSE06's by our DFT code.", "As the Fermi level rises through the gap, the defect's charge goes from +1 to 0. (+1/0) is shallow: no deeper state of its electron was found, and a hydrogen-like model with a calculated band mass of 0.11 free-electron masses binds it by roughly 0.013 eV. No negative state was found to be stable in the gap.", "Counting from the valence-band top, the study from r²SCAN's energies, in the same gap, has (+1/0) shallow, about 0.013 eV from the conduction-band bottom by a hydrogen-like model.", "At a charge of +1, it has 3 O at 2.18 Å and 1 S at 2.66 Å, where Cd had 3 O at 2.21 to 2.23 Å and 1 S at 2.53 Å.", "In HSE06 some of the charge is in a band at a charge of 0, so that state is left out.", "The 4f electrons of Gd are held in the core, so any band edge, level or trapping that they would bring is left out. At a charge of −1 the extra electrons spread widely from each of the search's usual starting structures that settled in PBEsol, whose conduction band lies too low. So four distorted starting structures were relaxed again at a k-point where that band lies 1.02 eV higher. None gave a settled structure with those electrons localised in the gap. A DX centre isn't ruled out.", "These further numbers aren't settled. A state at a charge of 0 isn't counted, since some of the charge is in a band. If it is counted, then by HSE06's own states, at +1 and 0, (+1/0) lies 0.77 eV inside the conduction band. The energy of so spread an electron depends on the cell. At its one k-point, the perfect crystal's lowest empty level lies 1.06 eV above the conduction-band bottom, and the electron gains up to 0.15 eV by exchange with itself."]}, "run_times": {"this_property": ["Our DFT code, r²SCAN single point (12 atoms, 36 k-points): 7 s on 4 vCPUs (AMD EPYC 9R45).", "Our DFT code, HSE06 single point (12 atoms, 80 k-points): 84 s on 16 vCPUs (Intel Xeon).", "Our DFT code, r²SCAN single point with band energies (12 atoms, 100 k-points, bands at 4 k-points): 21 s on 4 vCPUs (Intel Xeon 6975P-C).", "Our DFT code, r²SCAN DFPT permittivity and Born charges with their ground state (12 atoms, 36 k-points): 15 min on 4 vCPUs (Intel Xeon Platinum 8488C).", "Our DFT code, r²SCAN DFPT Γ-point phonons with their ground state (12 atoms, 36 k-points): 75 min on 4 vCPUs (Intel Xeon 6975P-C).", "pydefect, finite-size charge corrections, 12 runs: 2 to 3 s each on 4 vCPUs (Intel Xeon), summing to 28 s.", "Its runs, timed or not, include those on the perfect crystal, and the semilocal search for the defect's structures."]}}